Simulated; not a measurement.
{"formula": "Ba2PdH4", "space_group": "Pnma", "property": "refractive index and optical absorption", "method": {"name": "r²SCAN by independent particles, moved to HSE06's gap, without excitons, local fields, phonons or spin–orbit coupling", "program": "dft", "known_error": "In our tests on 54 crystals with direct gaps over 1.2 eV, it missed the refractive index measured below the gap by 3% on average, while Abbe numbers were about a quarter too high, and absorption near the edge was often only half the measured."}, "notes": ["The onsets share the error of HSE06's gap. In our tests on nine compounds of Pd, Pt or Ir without moments, none an oxide, fluoride or chloride, HSE06 missed the measured gap by 0.3 eV on average, either way.", "Coordinates of k are in the reciprocal axes of the conventional cell.", "The remaining notes are on the crystal's structure and ground state.", "The gap in r²SCAN is typically 20 to 30% too narrow, by our tests."], "values": {"refractive_index_at_long_wavelengths": 2.48, "electronic_permittivity": 6.15, "refractive_index_at_589_nm": 2.84, "refractive_index_at_589_nm_by_polarisation": {"along a": 2.82, "along b": 2.94, "along c": 2.77}, "birefringence_at_long_wavelengths": 0.061, "birefringence_at_589_nm": 0.172, "abbe_number": null, "onset_of_direct_absorption_at_1_per_μm_eV": 2.46, "onset_above_band_gap_eV": 0.12, "onset_of_direct_absorption_at_10_per_μm_eV": 2.57, "direct_absorption_at_589_nm_per_μm": 0, "efficiency_of_an_ideal_solar_cell_0.5_μm_thick_by_direct_absorption_percent": 12.4}, "structure": {"cell": {"a": 8.052, "b": 5.775, "c": 10.183}, "sites": [["Ba", "4c", 0.0131, 0.25, 0.1668], ["Ba", "4c", 0.3539, 0.25, 0.9034], ["Pd", "4c", 0.259, 0.25, 0.5804], ["H", "4c", 0.1715, 0.25, 0.4196], ["H", "4c", 0.4764, 0.25, 0.6112], ["H", "8d", 0.1787, 0.5048, 0.6561]], "relaxed_in": "r²SCAN", "starting_structure": "a calculated one from the Materials Project"}, "ground_state": {"method": "r²SCAN", "program": "dft", "energy_above_hull_meV_per_atom": 0, "magnetic_order": "none"}, "notes_on_the_results": {"notes": ["Every transition is moved up by 0.52 eV, which makes the least direct gap 2.46 eV, as in HSE06. The band gap in HSE06 is 2.35 eV, and without phonons nothing is absorbed between the two.", "The transition across r²SCAN's least direct gap, at a point near k = (0, 0.25, 0.48), is weak: its Kane energy 2|p|²/m is 0.47 eV, as a mean over polarisations (0.07 along a, 1.2 along b and 0.19 along c). Several states lie at each end, and the Kane energy is summed over those at one end. The first transition at that point whose mean Kane energy is 1 eV or more lies 0.81 eV higher.", "The polarisations' onsets lie close together: their spread, from where one reaches 1 per μm to where all do, is 0.03 eV.", "Up to 9 eV, the mean ε₂, smoothed, has peaks of 7.9 at 3.6 eV and 5.1 at 7.3 eV.", "The mean index rises by 0.7199 from 656 to 486 nm, for an Abbe number of 2.6, which doesn't count, since the crystal absorbs at or near those wavelengths.", "Sunlight (AM1.5G) offers 8.2 mA/cm² above the band gap of 2.35 eV, of which a film 500 nm thick on a mirror, with no reflection at its front, absorbs 6.6 by direct transitions. With only the radiative loss of a perfect absorber with that gap, a film's efficiency would be 12.4%."]}, "run_times": {"this_property": ["HSE06 single point with band energies (28 atoms, 24 k-points, bands at 7 k-points): 55 s on 16 vCPUs (AMD EPYC).", "r²SCAN single point with independent-particle optics, 2 runs (28 atoms, 54 k-points): 40 s (1 k-point for the optics, 103 empty bands) and 17 min (156 empty bands) on 4 vCPUs (AMD EPYC).", "Together these used 87 vCPU-minutes."]}}